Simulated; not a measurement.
{"defect": "As in place of Ga (an antisite)", "passivant": "H", "place": "9.3 Å into the In₀.₅Ga₀.₅As from interface 2, the lower cation-terminated (001) face of In₀.₅Ga₀.₅As under Al₂O₃", "stack": "Al₂O₃ on cation-terminated In₀.₅Ga₀.₅As(001)", "series": ["H beside As on the Ga site of In₀.₅Ga₀.₅As in a stack of Al₂O₃ on cation-terminated In₀.₅Ga₀.₅As(001), by its depth at interface 1, the upper cation-terminated (001) face of In₀.₅Ga₀.₅As under Al₂O₃"], "model": "The clean cell has 262 atoms and is 11.8 × 11.7 Å in the plane. It repeats 19 Å of In₀.₅Ga₀.₅As and 13 Å of amorphous Al₂O₃, with no vacuum. The cell is a periodic stack of 19 Å of In₀.₅Ga₀.₅As(001), at its own r²SCAN lattice in the plane, and 13 Å of amorphous Al₂O₃, of about 3.2 g/cm³. The alloy is ordered, with In and Ga in alternate planes that are normal to the interface. The channel's two faces have 19 In–O, 14 Ga–O and 2 Ga–H bonds. The film has just enough oxygen to close every shell. The learned potentials NEP89 and PET-MAD melted the film and cooled it over about 140 ps, with restraints that kept the faces' chosen bonds, the layers and a small dipole, and kept it from crystallising. It was chosen from several such quenches for a clean gap and a weak field in the channel, in r²SCAN. r²SCAN made and undid 12 defects in it, to let it settle, and relaxed its atoms and its period. A real interface has many local structures, and this is only one model. The disorder of so small a cell leaves a built-in field of about 0.5 V/nm in the film, in HSE06, which shifts its levels with depth.", "method": "Plane-wave PAW DFT in our DFT code, with waves that fade out about a cutoff of 510 eV and end at 561, the one k-point (¼, ¼, ¼) and 0.01 eV of Gaussian smearing. The meta-GGA r²SCAN and the screened hybrid HSE06 each relaxed all the atoms, at a fixed lattice. The learned potential PET-MAD, which knows no charge, relaxed 46 starts of the bare defect and 88 with the passivant, and proposed their forms. Rough neutral single points, and then the relaxed states' orbitals, suggested which charges could be stable with the Fermi level between about -0.2 and 1.2 eV on HSE06's scale below. No charge past ±4 was tried, nor past ±2 in a cell that differs from the clean one only by an O atom or an added H. r²SCAN relaxed the likeliest forms, and any that were built by rule, with the charge +2, +1, 0, −1 or −2 when bare and +3, +2, +1, 0 or −1 with the passivant. In each charge that the bare defect or the passivated one held, it also relaxed any new form among the lowest two that another learned potential found from those forms and 32 or more distortions. For the bare and the passivated defect that search had two rounds, whose starts and forms are counted together, repeats included. The second had more and other distortions, and handed up to twice as many forms to r²SCAN. HSE06 relaxed the lowest of them, and further starts. Each charge's lowest state was then solved again with a free spin and a search for lower electronic states. A charge counts only if it stays at the defect, and its periodic images are removed by this study's own solution of Komsa and Pasquarello's model for layered dielectrics. The single points are only of the charges that HSE06 holds. So small a cell can't show a shallow level. A layer's band edges are calculated apart, in the same functional on a k-mesh, and lined up by the potential at its inner atoms. They are the bulk material's, and lack a thin layer's confinement, though a monolayer's are those of the lone sheet. A crystal's have r²SCAN's shift from spin–orbit coupling, which nothing else has, and a glass's lie in the tails of its bands. No energy has vibrations or temperature.", "known_errors": "Against 10 measured activation energies of H₂'s reaction with dangling bonds and of the H's loss, with zero-point terms, HSE06 was 0.35 eV off on average (16% of their size). That missed our marks, but beat predicting no change between like cases. The others' mean misses were: HISS 0.36 eV (17%), r²SCAN 0.39 eV (18%). At the Si and Ge of a channel, its barriers counted from H₂ in the gas were on average 0.33 eV too low (21%), and its energies to free an H atom 0.48 eV too high (18%). Some of the measured barriers count from H₂ dissolved in the oxide, which could move that first error by 0.1 eV (6%) either way. Those are all in Si, SiGe, SiC or SiO₂, and no other material's, passivant's or step's energy was checked. r²SCAN's anharmonic X–H stretches were on average 2.6% from 12 measured ones, some of them on free surfaces. That failed our check, as it did no better between like cases than predicting no change. Against 10 measured levels of dangling bonds at Si and SiC under SiO₂, HSE06 was 0.58 eV off on average (28% of the gap). That failed our check, as it did no better between like cases than predicting no change. On Si its +1/0 levels were on average 0.31 eV too low (28%), and its 0/−1 levels 0.13 eV too high (12%). On SiC those of a C adatom over a second-layer C, which may not be the measured centre, were 2.01 eV too high (62%). Against 46 measured levels of main-group defects in bulk crystals, placed in the middle of such stacks' channels, HSE06 gave a value for 43, and was 0.13 eV off on average (7% of the gap). That missed our marks, but beat predicting no change between like cases. Against 24 measured levels of transition metals placed likewise, HSE06 was 0.18 eV off on average (13% of the gap). That passed our check. Against 9 measured levels in insulators, which are less surely assigned, HSE06 gave a value for 7, and was 0.54 eV off on average (8% of the insulator's calculated gap), mostly too low. That missed our marks, but beat predicting no change between like cases. Against 36 measured valence offsets at insulators, HSE06 was 0.73 eV off on average (36% of their size), mostly too low. That missed our marks, but beat predicting no change between like cases. HSE06's isotropic hyperfine couplings were a median of 22% from 9 measured ones. That missed our marks, but beat predicting no change between like cases. This stack's HSE06 barrier for holes from In₀.₅Ga₀.₅As into amorphous Al₂O₃, as a mean over its interfaces, is 0.50 eV (19%) under one laboratory's measurement. This stack's HSE06 barrier for electrons from the valence edge of In₀.₅Ga₀.₅As into amorphous Al₂O₃, as a mean over its interfaces, is 0.08 eV (2%) under the median of 2 laboratories' measurements. A 4×4 k-mesh moved r²SCAN's formation energies of seven defects by up to 0.03 eV (about 1%) in a stack on Si that is 12 Å wide, and a Si vacancy's by 0.18 eV (about 5%) in one of 11 Å. The search for forms had one round unless the method says two, and it can miss a lower one, above all in a glass. After one round, a harder search put some charge over 0.1 eV lower in r²SCAN in 18 of 70 random defects, by 0.55 eV on average (19% of those formation energies) and up to 1.3. After two, a third round did so in 8 of 50 others, by 0.47 eV on average (23% of those formation energies) and up to 1.0. A state with fewer than two unpaired electrons had our DFT code's light search for lower electronic states, and its standard one lowered none of 180 such states. In 139 defects, VASP's r²SCAN levels on the same structures differed by 0.02 eV on average (0.8% of the first layer's HSE06 gap). In 73 cases drawn at random, a wider search from another seed found a passivated form over 0.1 eV lower in r²SCAN for 21, by up to 3.44 eV (74% of its binding energy). In 69 cases, VASP's r²SCAN binding energy on the same structures differed by 0.03 eV on average (0.5%).", "notes": ["In HSE06's charge +1 the passivant isn't bonded to As263, as it is in the rest. A level between the two sorts moves the passivant, which may have a barrier.", "The lone interstitial: In HSE06's charge +1 it brings the new bond As58–H263.", "With the passivant: At a level outside the gap of In₀.₅Ga₀.₅As, one of the two charges would in time give its carrier to those bands. It stays at the defect here, since this thin cell's gap is wider or its own atoms hold it."], "conventions": "Edges, levels and orbitals count from each functional's own valence edge of In₀.₅Ga₀.₅As, where that layer comes nearest to the bare defect, though a lone interstitial inside that layer counts from the edge at its own place. A built-in field makes that edge vary with depth, which moves any energy that changes the charge. A binding energy is what it takes to remove the passivant, and a reaction energy is negative where passivation gives energy off. An energy at an edge or at mid-gap has the Fermi level there in In₀.₅Ga₀.₅As, and each defect in its lowest held charge. Atoms keep their numbers in the clean stack, added ones follow those, and z runs across the layers. Each near atom is at its periodic image nearest the defect, so a bond may cross the cell's edge. An IAO charge is an atom's charge in our DFT code's intrinsic atomic orbitals.", "band_edges_eV": {"HSE06": {"In₀.₅Ga₀.₅As": {"valence": 0.0, "conduction": 0.52}, "amorphous Al₂O₃": {"valence": -1.87, "conduction": 3.56}}, "HISS": {"In₀.₅Ga₀.₅As": {"valence": 0.0, "conduction": 0.84}, "amorphous Al₂O₃": {"valence": -2.35, "conduction": 4.15}}, "TASK": {"In₀.₅Ga₀.₅As": {"valence": 0.0, "conduction": 0.83}, "amorphous Al₂O₃": {"valence": -1.39, "conduction": 4.73}}, "r²SCAN": {"In₀.₅Ga₀.₅As": {"valence": 0.0, "conduction": 0.19}, "amorphous Al₂O₃": {"valence": -1.27, "conduction": 3.11}}, "G₀W₀ from HSE06, in the bulk crystal, on HSE06's scale, with no like correction to the defect's levels": {"known_error": "G₀W₀'s edges aren't shown to be better than the hybrids'. It has no vertex terms or vibrations, its gap of Si is 1.41 eV, or 26% over the 1.12 measured at room temperature, and a start from r²SCAN made seven crystals' gaps 6 to 15% narrower.", "In₀.₅Ga₀.₅As": {"valence": -0.53, "conduction": 0.14}}}, "binding_energy_eV": {"against a free H atom": {"with both in charge +1": {"HSE06": 2.1, "HISS": 2.19, "r²SCAN": 2.13}, "with both in charge 0": {"HSE06": 1.84, "HISS": 1.89, "r²SCAN": 1.91}, "at the valence edge": {"HSE06": 1.96, "HISS": 1.91, "r²SCAN": 2.13}, "at mid-gap": {"HSE06": 2.1, "HISS": 2.19, "r²SCAN": 2.13}, "at the conduction edge": {"HSE06": 2.03, "HISS": 1.97, "r²SCAN": 2.13}}, "against interstitial H, as found at one place 7.3 Å into the In₀.₅Ga₀.₅As": {"at the valence edge, where HSE06 gives that the charge +1": {"HSE06": 0.35, "r²SCAN": 0.63}, "at mid-gap, where HSE06 gives that the charge +1": {"HSE06": 0.75, "r²SCAN": 0.73}, "at the conduction edge, where HSE06 gives that the charge +1": {"HSE06": 0.94, "r²SCAN": 0.82}}}, "reaction_energy_at_mid-gap_eV": {"exchanging atoms with H₂ molecules": {"HSE06": 0.17, "HISS": 0.07, "r²SCAN": 0.2}}, "effect on the gap of In₀.₅Ga₀.₅As": {"bare, it has a deep level in the gap; with the passivant, it has the charge +1 across the gap, as a fixed charge or an ionised donor": ["HSE06", "HISS"], "bare, it has a deep level in the gap; with the passivant, it has a deep level in the gap": ["TASK"], "bare, it has the charge +1 across the gap, as a fixed charge or an ionised donor; with the passivant, it has the charge +1 across the gap, as a fixed charge or an ionised donor": ["r²SCAN"]}, "lowest_held_charges_as_the_Fermi_level_rises_through_that_gap": {"bare": {"HSE06": ["+2", "+1", "0"], "HISS": ["+2", "+1", "0"], "TASK": ["+2", "+1", "0"], "r²SCAN": ["+1"]}, "passivated": {"HSE06": ["+1"], "HISS": ["+1"], "TASK": ["+1", "0", "−1"], "r²SCAN": ["+1"]}}, "charge_transition_levels_eV": {"bare": {"+2/+1": {"HSE06": 0.14, "HISS": 0.28, "TASK": 0.07, "r²SCAN": -0.11}, "+1/0": {"HSE06": 0.45, "HISS": 0.62, "TASK": 0.42, "r²SCAN": 0.22}}, "passivated": {"+1/0, which are never the lowest together in HSE06": {"HSE06": 0.71, "HISS": 0.92, "TASK": 0.59, "r²SCAN": 0.44}, "+1/−1": {"HSE06": 0.68, "HISS": 0.87, "TASK": 0.62, "r²SCAN": 0.44}, "0/−1, which are never the lowest together in HSE06": {"HSE06": 0.66, "HISS": 0.83, "TASK": 0.65, "r²SCAN": 0.43}}}, "agreement_of_the_functionals": {"spread_of_the_binding_energy_at_mid-gap": "0.09 eV, or 4% of HSE06's binding energy", "all_give_the_reaction_with_the_elements_one_sign": true}, "bare_at_mid-gap_in_HSE06": [{"charge": "+1", "net_spin_moment_mu_B": 1, "atoms": [{"atom": "As263", "bonds_angstrom": {"As63": 2.54, "As45": 2.557, "As62": 2.558, "As48": 2.576}, "bond_angles_degrees": [106.5, 107.5, 107.9, 107.9, 112.5, 114.6], "iao_charge": 0.25}], "new_bonds_angstrom": {"As45–As263": 2.56, "As48–As263": 2.58, "As62–As263": 2.56, "As63–As263": 2.54}, "largest_move_of_a_host_atom_angstrom": {"within 5 Å": 0.09, "beyond": 0.06}, "hirshfeld_spins": {"As48": 0.17, "As45": 0.14, "As62": 0.14, "As63": 0.11}, "hyperfine_couplings_MHz": [{"atom": "As263", "isotope": "As-75", "isotropic": 2615.0, "principal_values": [2606.9, 2614.1, 2623.8]}, {"atom": "As48", "isotope": "As-75", "isotropic": 248.7, "principal_values": [187.7, 189.9, 368.4]}, {"atom": "As45", "isotope": "As-75", "isotropic": 198.4, "principal_values": [146.6, 148.0, 300.4]}, {"atom": "As62", "isotope": "As-75", "isotropic": 143.6, "principal_values": [92.5, 95.2, 242.9]}], "localised_orbitals": [{"eV": 0.01, "spin": "up", "filling": 1.0, "share_on_the_near_atoms": 0.72, "largest_shares": {"As48": 0.14, "As45": 0.12, "As62": 0.12, "As263": 0.11}}, {"eV": 0.56, "spin": "down", "filling": 0.0, "share_on_the_near_atoms": 0.7, "largest_shares": {"As48": 0.13, "As45": 0.12, "As62": 0.11, "As263": 0.1}}], "included_correction_for_periodic_images_eV": 0.04}], "passivated_in_HSE06": [{"charge": "+1", "net_spin_moment_mu_B": 0, "atoms": [{"atom": "As263", "bonds_angstrom": {"As62": 2.443, "As45": 2.481, "As63": 2.498}, "bond_angles_degrees": [108.8, 110.5, 111.0], "iao_charge": 0.13}, {"atom": "H264", "bonds_angstrom": {"As48": 1.516}, "iao_charge": 0.01}], "new_bonds_angstrom": {"As45–As263": 2.48, "As48–H264": 1.52, "As62–As263": 2.44, "As63–As263": 2.5}, "largest_move_of_a_host_atom_angstrom": {"within 5 Å": 0.8, "beyond": 0.16}, "included_correction_for_periodic_images_eV": 0.04, "near_atoms_angstrom": {"As263": [-0.83, -0.63, 1.04], "H264": [-0.1, -2.01, -0.3], "As45": [-2.27, 0.69, -0.5], "As62": [0.45, 0.84, 2.5], "Ga38": [-0.85, 2.12, -2.05], "In49": [2.09, 2.14, 0.84], "As48": [0.87, -2.81, -1.15], "In33": [2.18, -0.82, -2.23], "As30": [0.5, 0.7, -3.54], "As46": [0.52, 3.61, -0.63], "As41": [3.67, 0.63, -0.63], "As63": [-2.29, -2.15, 2.38], "In37": [-3.72, -0.92, -2.09], "In65": [2.07, -0.81, 3.84], "In51": [2.18, -3.88, 0.82], "In53": [-3.88, 2.17, 0.93], "Ga70": [-0.94, 2.33, 3.9], "Ga40": [-0.84, -4.02, -2.37], "In69": [-3.88, -0.68, 3.86]}}, {"charge": "0", "net_spin_moment_mu_B": 1, "atoms": [{"atom": "As263", "bonds_angstrom": {"H264": 1.549, "As45": 2.5, "As62": 2.564, "As48": 2.59}, "bond_angles_degrees": [84.7, 85.1, 85.6, 116.8, 117.0, 124.1], "iao_charge": 0.29}, {"atom": "H264", "bonds_angstrom": {"As263": 1.549}, "iao_charge": -0.07}], "new_bonds_angstrom": {"As45–As263": 2.5, "As48–As263": 2.59, "As62–As263": 2.56, "As263–H264": 1.55}, "largest_move_of_a_host_atom_angstrom": {"within 5 Å": 0.23, "beyond": 0.08}, "hirshfeld_spins": {"As48": 0.21, "As62": 0.18, "As45": 0.12, "As263": 0.1}, "hyperfine_couplings_MHz": [{"atom": "As263", "isotope": "As-75", "isotropic": 2234.2, "principal_values": [2192.1, 2210.9, 2299.6]}, {"atom": "As48", "isotope": "As-75", "isotropic": 224.6, "principal_values": [147.3, 149.6, 377.0]}, {"atom": "As62", "isotope": "As-75", "isotropic": 134.2, "principal_values": [67.3, 69.8, 265.4]}, {"atom": "As45", "isotope": "As-75", "isotropic": 117.5, "principal_values": [71.8, 72.7, 208.1]}], "localised_orbitals": [{"eV": 0.14, "spin": "up", "filling": 1.0, "share_on_the_near_atoms": 0.71, "largest_shares": {"As48": 0.16, "As62": 0.14, "As263": 0.12, "As45": 0.1}}, {"eV": 0.76, "spin": "down", "filling": 0.0, "share_on_the_near_atoms": 0.7, "largest_shares": {"As48": 0.16, "As62": 0.14, "As263": 0.11, "As45": 0.1}}], "included_correction_for_periodic_images_eV": 0.0}, {"charge": "−1", "net_spin_moment_mu_B": 0, "atoms": [{"atom": "As263", "bonds_angstrom": {"H264": 1.558, "As45": 2.528, "As62": 2.614, "As48": 2.655}, "bond_angles_degrees": [83.1, 83.9, 84.0, 115.4, 117.1, 123.9], "iao_charge": 0.23}, {"atom": "H264", "bonds_angstrom": {"As263": 1.558}, "iao_charge": -0.08}], "new_bonds_angstrom": {"As45–As263": 2.53, "As48–As263": 2.66, "As62–As263": 2.61, "As263–H264": 1.56}, "largest_move_of_a_host_atom_angstrom": {"within 5 Å": 0.28, "beyond": 0.11}, "localised_orbitals": [{"eV": 0.57, "spin": "both", "filling": 1.0, "share_on_the_near_atoms": 0.7, "largest_shares": {"As48": 0.17, "As62": 0.14, "As263": 0.11, "As45": 0.1}}], "included_correction_for_periodic_images_eV": 0.05}], "hydrogen's_vibrations_in_r²SCAN": {"charge": "+1", "stretches_with_only_that_bond's_atoms_moving_per_cm": [{"bond": "As48–H264", "length_angstrom": 1.52, "with_H": {"harmonic": 1991, "anharmonic_fundamental": 1861}, "with_D": {"harmonic": 1418, "anharmonic_fundamental": 1350}}], "harmonic_modes_of_its_H_with_all_other_atoms_held_per_cm": [513, 525, 1981], "their_zero_point_energy_eV": {"H": 0.187, "D": 0.132}}, "higher_forms_with_the_passivant": {"charge +1": {"r²SCAN": [{"eV_higher": 0.06, "net_spin_moment_mu_B": 0, "new_bonds_angstrom": {"As45–H264": 1.52, "As48–As263": 2.5, "As62–As263": 2.51, "As63–As263": 2.45}}, {"eV_higher": 0.11, "net_spin_moment_mu_B": 0, "new_bonds_angstrom": {"As45–As263": 2.5, "As48–H264": 1.51, "As62–As263": 2.46, "As63–As263": 2.5}}, {"eV_higher": 0.42, "net_spin_moment_mu_B": 0, "new_bonds_angstrom": {"As45–As263": 2.48, "As48–As263": 2.51, "As62–As263": 2.52, "As263–H264": 1.54}}, {"eV_higher": 0.81, "net_spin_moment_mu_B": 0, "new_bonds_angstrom": {"In33–H264": 2.03, "As45–As263": 2.54, "As48–As263": 2.76, "As48–H264": 1.55, "As62–As263": 2.54, "As63–As263": 2.53}, "broken_bonds_angstrom": {"In33–As48": 3.5}}, {"eV_higher": 0.9, "net_spin_moment_mu_B": 0, "new_bonds_angstrom": {"As45–As263": 2.54, "As45–H264": 1.55, "As48–As263": 2.7, "As62–As263": 2.63, "As63–As263": 2.52}, "broken_bonds_angstrom": {"Ga38–As45": 3.5}}]}, "charge 0": {"r²SCAN": [{"eV_higher": 0.23, "net_spin_moment_mu_B": 1, "new_bonds_angstrom": {"As45–As263": 2.57, "As48–H264": 1.54, "As62–As263": 2.47, "As63–As263": 2.59}}, {"eV_higher": 0.27, "net_spin_moment_mu_B": 1, "new_bonds_angstrom": {"As45–H264": 1.59, "As48–As263": 2.57, "As62–As263": 2.58, "As63–As263": 2.47}}, {"eV_higher": 0.35, "net_spin_moment_mu_B": 1, "new_bonds_angstrom": {"As45–As263": 2.44, "As48–H264": 1.51, "As62–As263": 2.43}}, {"eV_higher": 0.4, "net_spin_moment_mu_B": 1, "new_bonds_angstrom": {"As48–H264": 1.51, "As62–As263": 2.42, "As63–As263": 2.46}}]}, "charge −1": {"r²SCAN": [{"eV_higher": 0.18, "net_spin_moment_mu_B": 0, "new_bonds_angstrom": {"As45–As263": 2.65, "As48–As263": 2.5, "As63–As263": 2.61, "As263–H264": 1.54}}, {"eV_higher": 0.71, "net_spin_moment_mu_B": 0, "new_bonds_angstrom": {"In33–As263": 2.92, "As45–As263": 2.43, "As48–H264": 1.53, "As62–As263": 2.46}}, {"eV_higher": 0.77, "net_spin_moment_mu_B": 0, "new_bonds_angstrom": {"As48–H264": 1.53, "In51–As263": 2.94, "As62–As263": 2.46, "As63–As263": 2.45}}]}}, "run_times": ["r²SCAN relaxation in our DFT code, 106 runs (262 to 263 atoms): 117 to 2,019 s each on 16 vCPUs (AMD EPYC, AMD EPYC 9755, Intel Xeon, Intel Xeon 6975P-C).", "search of the defect's forms with the learned potential PET-MAD, 6 runs (262 to 263 atoms): 125 to 663 s each on 16 vCPUs (AMD EPYC, Intel Xeon).", "r²SCAN single point with a search for lower states in our DFT code, 12 runs (262 to 263 atoms): 111 to 402 s each on 32 vCPUs (AMD EPYC, AMD EPYC 9755, Intel Xeon).", "r²SCAN rough single points on the proposed forms in our DFT code, 17 runs (262 to 263 atoms): 130 to 494 s each on 16 vCPUs (AMD EPYC, Intel Xeon).", "relaxations with a learned potential, and not DFT, 22 runs (262 to 263 atoms): 4 to 12 s each on one shared H100.", "HSE06 relaxation in our DFT code, 11 runs (262 to 263 atoms): 253 to 2,216 s each on 32 vCPUs (AMD EPYC, AMD EPYC 9755, Intel Xeon).", "HSE06 single point with a search for lower states in our DFT code, 3 runs (262 atoms): 55 to 57 s each on one H200.", "HSE06 relaxation in our DFT code, 5 runs (262 atoms): 24 to 42 s each on one H200.", "HSE06 single point with a search for lower states in our DFT code, 4 runs (262 to 263 atoms): 55 to 63 s each on one H100.", "HISS single point with a search for lower states in our DFT code, 3 runs (262 atoms): 93 to 97 s each on one H200.", "HISS single point with a search for lower states in our DFT code, 4 runs (262 to 263 atoms): 72 to 83 s each on one H100.", "TASK single point with a search for lower states in our DFT code, 4 runs (262 atoms): 128 to 210 s each on 32 vCPUs (AMD EPYC).", "TASK single point with a search for lower states in our DFT code, 3 runs (263 atoms): 15 to 20 s each on one H100.", "r²SCAN displacements of hydrogen in our DFT code (263 atoms): 1,140 s on 16 vCPUs (AMD EPYC 9755).", "HSE06 single point with a search for lower states in our DFT code, 3 runs (263 atoms): 969 to 1,308 s each on 60 vCPUs (AMD EPYC, Intel Xeon)."]}